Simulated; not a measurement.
{"formula": "Sr4BiSbO", "space_group": "Cmcm", "property": "spin–orbit splittings at the band edges", "method": {"name": "r²SCAN with spin–orbit coupling", "program": "dft", "known_error": "In our tests on 11 semiconductors with no atom heavier than tellurium, r²SCAN's split-off energies were typically 5% under the measured ones (in Carrier and Wei, arXiv:cond-mat/0403409), while its gaps are usually too narrow, and its spin splittings have had only one test against measurement (Sakano et al., arXiv:1205.3005)."}, "notes": ["The bands, and so the gap, were made self-consistent with spin–orbit coupling, with no atom moved.", "The crystal has an inversion, which with time reversal keeps every level twofold, so no band's spins are split.", "Coordinates of k are in the reciprocal axes of the conventional cell.", "The remaining notes are on the crystal's structure and ground state.", "Without spin–orbit coupling, the gap in r²SCAN+rVV10 of a compound of Pb, Bi or Po can be far wider than the real one, as it is in PbTe and Bi₂Te₃.", "With spin–orbit coupling a gap in r²SCAN+rVV10 is usually too narrow, so it needn't be nearer the real one than the gap without."], "structure": {"cell": {"a": 7.036, "b": 17.355, "c": 7.04}, "sites": [["Sr", "4c", 0, 0.079, 0.25], ["Sr", "4c", 0, 0.4147, 0.25], ["Sr", "8d", 0.25, 0.25, 0], ["Bi", "4c", 0, 0.6101, 0.25], ["Sb", "4c", 0, 0.887, 0.25], ["O", "4c", 0, 0.2545, 0.25]], "relaxed_in": "r²SCAN+rVV10", "starting_structure": "a calculated one from the Alexandria database"}, "values": {"r²SCAN_gap_without_the_coupling_eV": 1.27, "r²SCAN_gap_with_the_coupling_eV": 0.9, "valence_top_at": "Γ", "conduction_bottom_at": "zone-boundary point k = (0, 1, 0)", "valence_spin_splitting_meV": 0, "valence_spin_splitting_coefficient_α_eV_Å": 0, "conduction_spin_splitting_meV": 0, "conduction_spin_splitting_coefficient_α_eV_Å": 0}, "ground_state": {"method": "r²SCAN+rVV10", "program": "dft", "energy_above_hull_meV_per_atom": 1, "magnetic_order": "none"}, "notes_on_the_results": {"notes": ["Without the coupling, the valence edge at Γ has three levels within 97 meV. With it, the second pair of levels there lies 55 meV lower than the first, and the third 777 meV lower. The closest fit to one threefold level has a split-off energy of 746 meV. That doesn't count as a value, since without the coupling another level lies 676 meV lower, and the coupling here may be strong enough to mingle the two.", "Without the coupling, the conduction edge isn't a threefold level that lies clear of the other bands, so it gets no split-off energy."]}, "run_times": {"this_property": ["r²SCAN single point, 2 runs (14 atoms): 14 s (24 k-points) and 24 s (120 k-points) on 4 vCPUs (AMD EPYC).", "r²SCAN single point with band energies (14 atoms, 24 k-points, bands at 47 k-points): 11 s on 16 vCPUs (AMD EPYC).", "r²SCAN single point with band energies (14 atoms, 24 k-points, bands at 9 k-points): 16 s on 4 vCPUs (AMD EPYC).", "r²SCAN+SOC single point with band energies (14 atoms, 24 k-points, with a search for the band edges over many further k-points): 21 s on 16 vCPUs (AMD EPYC).", "Together these used 12 vCPU-minutes."]}}